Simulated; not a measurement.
{"formula": "Ca3Rh2Si4", "space_group": "C2/m", "property": "optical response and colour of a metal", "method": {"name": "r²SCAN", "program": "dft", "known_error": "In our tests on 21 metals, its reflectance near 633 nm missed the measured one by 4 percentage points in the median, but by 19 to 28 in copper, TiN and AuAl₂, and in an earlier test by 38 in VN."}, "notes": ["The spectrum is that of independent particles, without local fields or spin–orbit coupling. The free electrons' damping isn't calculated, but taken as 0.1 eV. The transitions between bands are smeared by 0.1 eV, and their lifetimes, which would smooth peaks and dips, are left out.", "A reflectance is a flat surface's at normal incidence, and the colour is that of its mirror reflection in daylight. They and ε are means over polarisations. The film is free-standing and has that mean ε, and the sunlight is AM1.5G. The sphere is far smaller than the wavelength, and a value for a range is a mean over photon energy.", "The lowest plasmon is taken as the first energy at which ε₁ rises through zero with an ε₂ under 2, or under 5 if that zero is sharp. The strongest peak of energy loss can lie far higher. Over 8 eV ε₁ often grazes zero, so the plasmon can be many eV wide, and another zero could have counted. Its energy hasn't been tested against measurement."], "values": {"unscreened_plasma_energy_of_free_electrons_eV": 3.24, "least_unscreened_plasma_energy_over_polarisations_eV": 1.88, "polarisation_of_plasmon_and_onset": "in the direction in which the crystal conducts best", "lowest_plasmon_eV": 15.22, "interband_onset_eV": null, "reflectance_percent": {"450 nm": 41, "550 nm": 44, "633 nm": 47, "650 nm": 46}, "permittivity_at_633_nm": {"ε1": 2.0, "ε2": 15}, "interband_ε2": {"0.5 eV": 38, "0.75 eV": 28, "1 eV": 23, "1.25 eV": 17, "1.5 eV": 15, "2 eV": 15, "3 eV": 11, "5 eV": 6.6}, "colour_CIELAB": {"L*": 73, "a*": 1, "b*": 3, "C*": 3}, "sunlight_absorbed_by_an_opaque_piece_percent": 50, "daylight_through_a_10_nm_film_percent": 34, "width_of_hyperbolic_range_eV": 0.0, "absorption_of_a_small_sphere_in_water_um2_per_um3": {"400 to 700 nm": 17, "700 to 1350 nm": 7.4}, "mean_interband_ε2_from_800_to_2500_nm": 22}, "structure": {"cell": {"a": 11.163, "b": 4.081, "c": 8.089, "beta": 107.06}, "sites": [["Ca", "2a", 0, 0, 0], ["Ca", "4i", 0.393, 0, 0.3083], ["Rh", "4i", 0.3057, 0, 0.6406], ["Si", "4i", 0.1113, 0, 0.4087], ["Si", "4i", 0.2708, 0, 0.9211]], "relaxed_in": "r²SCAN", "starting_structure": "a calculated one from the Alexandria database"}, "ground_state": {"method": "r²SCAN", "program": "dft", "energy_above_hull_meV_per_atom": 88, "magnetic_order": "none"}, "notes_on_the_results": {"notes": ["The free electrons' plasma energy is 3.24 eV (4.2 along b, 3.2 at 26° from a and 1.9 at 43° from c). The plasmon is given for light polarised in the direction in which the crystal conducts best. That polarisation's ε₁ first rises through zero at 1.67 eV, but with an ε₂ of 15 that is too damped to count as a plasmon. The lowest zero that is sharp, or has little loss, is the plasmon at 15.22 eV.", "For light polarised in the direction in which the crystal conducts best, the ε₂ of the transitions between bands is already over 1 at 0.3 eV, the lowest energy that is looked at, so no onset is given. A clear window, in which it stays under 1 just above the plasmon, is looked for only where the plasmon lies under 5 eV.", "At 633 nm, by axis, ε is −2.7 + 18i at 36° from c, 1.3 + 15i along b and 7.2 + 12i at 53° from a. Depending on the polarisation, the reflectance runs from 39 to 54%, a contrast of 15 points.", "The absorption of a small sphere of it in water has no strong, clear peak between 0.5 and 5 eV, but rises to 65 μm² per μm³ by 5 eV. The sphere's plasmon needs ε₁ near −3.5 and a small ε₂.", "From 1.81 eV to 6.50 eV, ε₁ is negative for one polarisation and positive for another, and that is the widest of several such stretches. But to count as hyperbolic it has to be larger in size than ε₂ in both, and no such range is 0.05 eV wide. Within that stretch it comes nearest at 3.16 eV, where ε is −4.2 + 11i along b and 4.4 + 9.1i at 6° from a."]}, "run_times": {"this_property": ["r²SCAN single point with independent-particle optics (9 atoms, 392 k-points, 196-point k-mesh for the optics, 118 bands, k·p interpolation between the k-points): 23 s on 16 vCPUs (AMD EPYC)."]}}